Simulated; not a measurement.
{"formula": "TlAgICl", "space_group": "P3m1", "property": "refractive index and optical absorption", "method": {"name": "r²SCAN+rVV10 by independent particles, moved to HSE06's gap, without excitons, local fields, phonons or spin–orbit coupling", "program": "dft", "known_error": "In our tests on 54 crystals with direct gaps over 1.2 eV, it missed the refractive index measured below the gap by 3% on average, while Abbe numbers were about a quarter too high, and absorption near the edge was often only half the measured."}, "notes": ["Local fields would lower the index and the absorption most for light polarised perpendicular to its layers. In our tests on four layered semiconductors, that index less the one within the layers was 0.2 to 0.6 too high, so a large birefringence may be half the real one, and a small one many times too small or of the wrong sign.", "The onsets share the error of HSE06's gap. In our tests on ten halides of Tl or Pb, HSE06 without spin–orbit coupling missed the measured gap by 0.3 eV on average, either way.", "In our tests on five halides of Tl or Pb, HSE06's gap with the coupling was 0.4 to 1.0 eV narrower than the measured one.", "The remaining notes are on the crystal's structure and ground state.", "r²SCAN+rVV10 puts Cu's and Ag's filled d levels too high, so such a compound's gap is typically 1 to 2 eV too narrow, and can close.", "With spin–orbit coupling a gap in r²SCAN+rVV10 is usually too narrow, so it needn't be nearer the real one than the gap without."], "caution": "Some of these results are doubtful; see the notes after them.", "structure": {"cell": {"a": 4.649, "c": 7.329}, "sites": [["Tl", "1a", 0, 0, 0], ["Ag", "1b", "1/3", "2/3", 0.4613], ["I", "1c", "2/3", "1/3", 0.3381], ["Cl", "1b", "1/3", "2/3", 0.8103]], "relaxed_in": "r²SCAN+rVV10", "starting_structure": "a calculated one from the Alexandria database"}, "values": {"refractive_index_at_long_wavelengths": 2.11, "electronic_permittivity": 4.45, "refractive_index_at_589_nm": 2.21, "refractive_index_at_589_nm_by_polarisation": {"across c": 2.25, "along c": 2.13}, "birefringence_at_long_wavelengths": 0.095, "birefringence_at_589_nm": 0.123, "abbe_number": 14, "onset_of_direct_absorption_at_1_per_μm_eV": 3.17, "onset_above_band_gap_eV": 0.02, "onset_of_direct_absorption_at_10_per_μm_eV": 4.09, "direct_absorption_at_589_nm_per_μm": 0, "efficiency_of_an_ideal_solar_cell_0.5_μm_thick_by_direct_absorption_percent": 3.0}, "ground_state": {"method": "r²SCAN+rVV10", "program": "dft", "energy_above_hull_meV_per_atom": 62, "magnetic_order": "none"}, "notes_on_the_results": {"notes": ["Every transition is moved up by 0.64 eV, which makes the least direct gap 3.14 eV, as in HSE06. That is also its band gap.", "The transition across r²SCAN+rVV10's least direct gap, at A, is allowed: its Kane energy 2|p|²/m is 4.45 eV, as a mean over polarisations (5.9 across c and 1.5 along c). That is summed over the 3 transitions within about 0.03 eV of the lowest.", "The polarisations' onsets lie close together: their spread, from where one reaches 1 per μm to where all do, is 0.06 eV.", "Up to 10 eV, the mean ε₂, smoothed by 0.1 eV, has peaks of 8.1 at 6.4 eV and 4.0 at 8.8 eV.", "Sunlight (AM1.5G) offers 1.2 mA/cm² above the band gap of 3.14 eV, of which a film 500 nm thick on a mirror, with no reflection at its front, absorbs 1.1. With only the radiative loss of a perfect absorber with that gap, a film's efficiency would be 3.0%.", "Spin–orbit coupling, which is left out, narrows the least direct gap by 0.25 eV, and may move the onsets by as much."]}, "run_times": {"this_property": ["HSE06 single point with band energies (4 atoms, 100 k-points, bands at 2 k-points): 27 s on 16 vCPUs (Intel Xeon).", "r²SCAN+rVV10 single point with independent-particle optics (4 atoms, 144 k-points, 53 bands, k·p interpolation between the k-points): 31 s on 4 vCPUs (Intel Xeon).", "r²SCAN+rVV10 single point with independent-particle optics (4 atoms, 144 k-points, 1 k-point for the optics, 11 empty bands): 16 s on 4 vCPUs (Intel Xeon).", "Together these used 10 vCPU-minutes."]}}